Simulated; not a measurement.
{"formula": "Tl2PuBr2Cl4", "space_group": "C2/m", "property": "relaxed structure and formation energy", "method": {"name": "r²SCAN+U (U = 1 eV on Pu)", "program": "dft", "known_error": "On 18 oxides and halides of Np and Pu in our tests, each left out of the fit of its elements' energies, it missed measured formation enthalpies by 0.04 eV per atom on average, but, partly against estimated enthalpies, it put some halides 0.05 to 0.27 too low."}, "notes": ["A learned potential took the relaxation's first steps, and DFT finished it. No distortion of lower symmetry was looked for, except any that an order of spins or orbitals brings, so the crystal may be unstable against one.", "The values with spin–orbit coupling rest on a further run, with no atom moved and the spins started along c. All the others leave it out.", "The hull is built from a list of measured and predicted phases of these elements, in the same method. Most of those were relaxed by a learned potential and then loosely by DFT, which in a few left the potential's cell as it was.", "The energies of the metals with a U, and of O₂, F₂ and Cl₂, each have a shift that is fitted to measured formation enthalpies.", "The density takes Pu's mass number as 244.", "The formation energy is relative to hcp Tl, Pu's fitted energy, solid Br₂ and Cl₂'s fitted energy.", "Our list of phases has no other structure of this formula, so none was compared.", "The moments on plutonium are the spins alone, without the orbital moment, which opposes the spin and is usually as large or larger. The real moments on plutonium, and their order, may be quite different, or they may vanish.", "Plutonium has no stable isotope, so this crystal is radioactive.", "The formation energy isn't corrected for spin–orbit coupling.", "In our tests on NpO₂ and PuO₂, the gap in r²SCAN+U was 0.9 to 1.4 eV too narrow (against the measured gaps in McCleskey et al., J. Appl. Phys. 113, 013515, 2013).", "r²SCAN+U can choose the wrong magnetic order, or give one to a crystal that really has none."], "caution": "Some of these results are doubtful; see the notes after them.", "structure": {"cell": {"a": 13.439, "b": 7.194, "c": 7.561, "beta": 126.68}, "sites": [["Tl", "4i", 0.2355, 0, 0.7678], ["Pu", "2a", 0, 0, 0], ["Br", "4i", 0.2521, 0, 0.3362], ["Cl", "8j", 0.0458, 0.2471, 0.8057]], "relaxed_in": "r²SCAN+U (U = 1 eV on Pu)", "before_relaxation": {"source": "a calculated one from the Alexandria database", "space_group": "C2/m", "cell": {"a": 13.206, "b": 7.398, "c": 7.659, "beta": 120.03}, "sites": [["Tl", "4i", 0.255, 0, 0.7858], ["Pu", "2a", 0, 0, 0], ["Br", "4i", 0.2274, 0, 0.3223], ["Cl", "8j", 0.0609, 0.2459, 0.8279]]}}, "values": {"formation_energy_eV_per_atom": -1.588, "energy_above_hull_meV_per_atom": 39, "band_gap_eV": 1.4, "gap_is_direct": false, "least_direct_gap_eV": 1.45, "density_g_per_cm3": 5.41, "volume_Å3_per_atom": 32.57, "magnetic_order": "ferromagnetic", "kind_of_order_is_decided_in_this_method": false, "net_moment_μB_per_formula_unit": 4.0, "band_gap_with_spin_orbit_eV": 1.4, "dimensions_of_bonding": 3, "is_polar": false, "nearest_neighbours_Å": {"Pu–Cl": 2.6, "Pu–Br": 2.77, "Tl–Cl": 3.26}, "neighbours": {"Tl": "4 Cl (2 at 3.26 and 2 at 3.32 Å) and 1 Br at 3.40 Å [2 more Br at 3.71 Å]", "Pu": "4 Cl at 2.60 Å and 2 Br at 2.77 Å [PuCl₄Br₂ octahedron, angles 86 to 94°]", "Br": "1 Pu at 2.77 Å and 1 Tl at 3.40 Å", "Cl": "1 Pu at 2.60 Å and 2 Tl at 3.26 and 3.32 Å"}, "lowest_mixture_of_other_formulas": [{"formula": "Tl2PuCl5", "space_group": "Pnma", "share_of_atoms": 0.444, "formation_energy_eV_per_atom": -1.865, "structure_is_from": "Alexandria"}, {"formula": "TlBr2", "space_group": "Pnna", "share_of_atoms": 0.333, "formation_energy_eV_per_atom": -0.753, "structure_is_from": "the Materials Project"}, {"formula": "PuCl3", "space_group": "P6_3/m", "share_of_atoms": 0.222, "formation_energy_eV_per_atom": -2.461, "structure_is_from": "the Materials Project"}], "energy_above_that_mixture_meV_per_atom": 39}, "notes_on_the_results": {"notes": ["Through its 1 Br and 4 Cl, Tl shares edges with 2 Tl and 1 Pu, and corners with 3 Pu. Through its 2 Br and 4 Cl, Pu shares edges with 2 Tl, and corners with 6 Tl.", "The magnetic order is undecided, since the lowest states are too close to rank with confidence. The spins lie 7.2 Å or more apart and hardly couple, so they would be paramagnetic at all but the lowest temperatures.", "The gap depends on the order: in r²SCAN+U and on the same k-points, another state, with opposed spins and no net moment, has a gap that is 0.05 eV wider.", "Occupations of the f shells' natural orbitals, out of 1 for each spin, with U = 1 eV on Pu: Pu, majority 0.99 × 4, 0.21, 0.20, 0.08 and minority 0.12 × 2, 0.09, 0.04 × 2, 0.03, 0.00. These 5f orbitals are found without spin–orbit coupling, which would mix them, so the real states are combinations of them.", "The electrons with a U may settle in several states, and this is the lowest that a search found in this cell.", "The band gap is indirect, from a point near k = (0.28, 0.45, −0.23) to the zone-boundary point k = (1, 0, −0.5). Both edges of the gap belong to the majority spin. The least direct gap within one spin lies at a point near k = (0.29, 0.46, −0.23). Here k is in the reciprocal axes of the conventional cell."]}, "run_times": {"relaxation_and_ground_state": ["The learned potential PET-OMat, first guess at the structure, which DFT may not use (9 atoms): 7 s on 4 vCPUs (Intel Xeon).", "r²SCAN+U single point, 15 runs (spin-polarised): from 30 s (9 atoms, 24 k-points, light settings) to 2.0 min (18 atoms, 18 k-points, light settings) on 4 vCPUs (Intel Xeon), summing to 16 min.", "r²SCAN+U single point, 5 runs (18 atoms, spin-polarised, light settings): from 16 s to 40 s (both of those: 32 k-points) on 16 vCPUs (Intel Xeon), summing to 2.2 min.", "r²SCAN+U search for the lowest filling of the orbitals, 2 runs (9 atoms, 2×2×2 k-mesh, spin-polarised, light settings): 34 to 84 s each on 4 vCPUs (Intel Xeon).", "r²SCAN+U relaxation, 7 runs (spin-polarised): from 34 s (9 atoms, 135 k-points, 2 steps) to 5.9 min (18 atoms, 18 k-points, 14 steps) on 16 vCPUs (Intel Xeon), summing to 15 min.", "r²SCAN+U single point with band energies, 3 runs (9 atoms, 144 k-points, spin-polarised): from 33 s (bands at 41 k-points) to 47 s (bands at 86 k-points) on 16 vCPUs (Intel Xeon), summing to 2.0 min.", "r²SCAN+U single point with band energies (9 atoms, 3×3×3 k-mesh, bands at 15 k-points, spin-polarised): 58 s on 4 vCPUs (Intel Xeon).", "r²SCAN+U+SOC single point with band energies (9 atoms, 3×3×3 k-mesh, bands at 15 k-points): 72 s on 16 vCPUs (Intel Xeon).", "Together these used 6.6 vCPU-hours."]}}